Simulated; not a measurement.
{"formula": "Cu3PdBr8", "space_group": "C2/m", "property": "magnetic ground state among collinear orders", "method": {"name": "r²SCAN+rVV10", "program": "dft", "known_error": "On insulators without a U in our tests, it told rightly whether a magnet has a net moment or is an antiferromagnet in 124 of 135, missed measured ordered moments by 0.4 μB on average, and gave an order to 9 of 22 that really have none. Its competing phases and elements may have used any of our builds. Put on one zero, their energies agreed within 0.13 meV per atom in nine of ten, but about one magnetic run in fifty ended in another state."}, "notes": ["The moments are spins alone, and a site's is that within a sphere whose radius is about 0.4 of its atom's shortest bond.", "A label such as Cu1 counts that element's sites, in the structure's order.", "r²SCAN binds monovalent Cu in halides too weakly against divalent Cu and the metal, by 0.3 to 0.5 eV for each Cu atom in our tests against measurement. So it makes the real CuCl, CuBr and CuI unstable, and halides with less Cu too stable.", "Without a U, the gap in r²SCAN+rVV10 of a compound with moments on an open d shell can be several times too narrow."], "caution": "Some of these results are doubtful; see the notes after them.", "values": {"magnetic_order": "antiferromagnetic", "kind_of_order_is_decided_in_this_method": true, "net_moment_μB_per_formula_unit": 0.0, "site_moments_μB": {"Cu1": [0.49, -0.49], "Cu2": [0.47, -0.47], "Br1": [0.15, -0.15, 0.0], "Br2": [0.16, -0.16, 0.0], "Br3": [0.08, -0.08]}, "list_of_orders": [{"order": "the ground state's order (spins opposed in half of the Cu2–Cu2 pairs at 3.51 Å, 1/4 of the Cu1–Cu2 pairs at 4.02 Å and 3/4 at 6.34 Å)", "energy_meV_per_magnetic_atom": -27}, {"order": "spins opposed in half of the Cu2–Cu2 pairs at 3.51 Å, 1/4 of the Cu1–Cu2 pairs at 4.02 Å and 1/4 at 6.34 Å", "energy_meV_per_magnetic_atom": -20}, {"order": "spins opposed in half of the Cu2–Cu2 pairs at 3.51 Å, 3/4 of the Cu1–Cu2 pairs at 4.02 Å and 3/4 at 6.34 Å", "energy_meV_per_magnetic_atom": -19.7}, {"order": "parallel spins", "energy_meV_per_magnetic_atom": 0}, {"order": "spins opposed in all of the Cu2–Cu2 pairs at 3.51 Å, half of the Cu1–Cu2 pairs at 4.02 Å and half at 6.34 Å", "energy_meV_per_magnetic_atom": 8.8}]}, "structure": {"cell": {"a": 14.541, "b": 6.99, "c": 7.082, "beta": 121}, "sites": [["Cu", "2a", 0, 0, 0], ["Cu", "4e", 0.25, 0.25, 0], ["Pd", "2b", 0, 0.5, 0], ["Br", "4i", 0.2322, 0, 0.7482], ["Br", "4i", 0.2537, 0, 0.2411], ["Br", "8j", -0.004, 0.2481, 0.7577]], "relaxed_in": "r²SCAN+rVV10", "starting_structure": "a calculated one from the Alexandria database"}, "ground_state": {"method": "r²SCAN+rVV10", "program": "dft", "energy_above_hull_meV_per_atom": 9}, "notes_on_the_results": {"notes": ["By their coarse meshes of k-points, the list's energies can be several meV off.", "Spins are opposed in half of the Cu2–Cu2 pairs at 3.50 Å and in 1/4 of the Cu1–Cu2 pairs at 4.03 Å. The spins form (1 1 −1) layers 2.5 Å apart, two up and two down.", "This is the lowest state found from 19 collinear starts. The list's distances and energies, per Cu, are from rougher runs with fewer k-points, on the structure relaxed from parallel spins. With the two compared states relaxed and with the full k-points, this state lies 31 meV per Cu below parallel spins. The list leaves out further states, from −8.6 up. In the list, the states at 0 and +8.8 are metals.", "By our own fit to the orders' energies, the couplings compete. So a non-collinear order, which this search leaves out, is likely to be lower.", "In its magnetic order, a distortion shifts atoms by up to 0.02 Å, which is averaged out in the structure that is given. Before that averaging, Cu1 has 6 Br (4 at 2.42, 1 at 3.14 and 1 at 3.19 Å)."]}}